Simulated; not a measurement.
{"series": "F on As's site in different crystals, at a charge of 0, as a scatterer of heat", "what_changes": "the host, in order of its own conductivity", "about": "These values are gathered from the members' own records, and the series may have further members that aren't given here. A pair of members is compared in the methods that have both. The methods disagree on it if two put it in opposite orders, each by more than any stated margin, and it's otherwise too close to tell if one is within that margin. Signs are counted likewise. A percentage is null where the mean size is within the margin. Agreement between methods doesn't show that they're right.", "quantities": [{"quantity": "the thermal resistivity that 1e20 defects per cm³ add at 300 K, in m K/kW", "methods_and_checks": ["Each value is from VASP's force constants in that method, our T-matrix for one defect, and phono3py's Boltzmann equation, with our own sum over the three lowest branches. HSE06 and PBEsol take part of their force constants from r²SCAN, so the three aren't independent. Scattering by free carriers is left out, and for dopants that give them the measured added resistivity is typically four times r²SCAN's. For other impurities r²SCAN's is typically off by a factor of 1.6, either way. Both missed our pass mark of 1.5. Defects nearly always lower the conductivity, so the tally of signs says little here."], "members": [{"member": "InAs", "note": "It's rough in every method, for a reason that its own record gives. In r²SCAN the guest has moved 1.2 Å off the site of the As that it replaces, so it isn't a plain substitution, and is more like an interstitial beside a vacancy.", "r²SCAN": 61.2, "HSE06": 53.1, "PBEsol": 72.9}, {"member": "GaAs", "note": "In r²SCAN the guest has moved 1.2 Å off the site of the As that it replaces, so it isn't a plain substitution, and is more like an interstitial beside a vacancy.", "r²SCAN": 25.8, "HSE06": 25.1, "PBEsol": 29.0}, {"member": "AlAs", "note": "In r²SCAN the guest has moved 1.3 Å off the site of the As that it replaces, so it isn't a plain substitution, and is more like an interstitial beside a vacancy.", "r²SCAN": 23.2, "HSE06": 23.2, "PBEsol": 27.5}, {"member": "BAs", "note": "In r²SCAN the guest has moved 0.7 Å off the site of the As that it replaces, so it isn't a plain substitution.", "r²SCAN": 10.2, "HSE06": 9.98, "PBEsol": 10.1}], "agreement": {"all methods": {"on_each_member's_sign": {"agree": 4, "disagree": 0}, "on_each_pair's_order": {"agree": 6, "disagree": 0}}, "HSE06 against r²SCAN": {"on_each_member's_sign": {"agree": 4, "disagree": 0}, "on_each_pair's_order": {"agree": 6, "disagree": 0}, "mean_difference": -2.25, "mean_absolute_difference_as_percent_of_the_mean_size": 7.5, "mean_absolute_difference_in_changes_between_members_as_percent_of_their_mean_size": 15.9}, "PBEsol against r²SCAN": {"on_each_member's_sign": {"agree": 4, "disagree": 0}, "on_each_pair's_order": {"agree": 6, "disagree": 0}, "mean_difference": 4.78, "mean_absolute_difference_as_percent_of_the_mean_size": 16.0, "mean_absolute_difference_in_changes_between_members_as_percent_of_their_mean_size": 23.5}}}, {"quantity": "the fall in the conductivity, as a mean over directions, at 300 K with 1e20 defects per cm³, in per cent", "methods_and_checks": ["Each value is from VASP's force constants in that method, our T-matrix for one defect, and phono3py's Boltzmann equation, with our own sum over the three lowest branches. HSE06 and PBEsol take part of their force constants from r²SCAN, so the three aren't independent. Scattering by free carriers is left out, and for dopants that give them the measured added resistivity is typically four times r²SCAN's. For other impurities r²SCAN's is typically off by a factor of 1.6, either way. Both missed our pass mark of 1.5. Defects nearly always lower the conductivity, so the tally of signs says little here."], "members": [{"member": "InAs", "note": "It's rough in every method, for a reason that its own record gives. In r²SCAN the guest has moved 1.2 Å off the site of the As that it replaces, so it isn't a plain substitution, and is more like an interstitial beside a vacancy.", "r²SCAN": 60.8, "HSE06": 60.2, "PBEsol": 61.1}, {"member": "GaAs", "note": "In r²SCAN the guest has moved 1.2 Å off the site of the As that it replaces, so it isn't a plain substitution, and is more like an interstitial beside a vacancy.", "r²SCAN": 52.7, "HSE06": 54.1, "PBEsol": 51.7}, {"member": "AlAs", "note": "In r²SCAN the guest has moved 1.3 Å off the site of the As that it replaces, so it isn't a plain substitution, and is more like an interstitial beside a vacancy.", "r²SCAN": 69.9, "HSE06": 69.8, "PBEsol": 66.0}, {"member": "BAs", "note": "In r²SCAN the guest has moved 0.7 Å off the site of the As that it replaces, so it isn't a plain substitution.", "r²SCAN": 93.7, "HSE06": 94.2, "PBEsol": 92.7}], "agreement": {"margin": 1.0, "all methods": {"on_each_member's_sign": {"agree": 4, "disagree": 0}, "on_each_pair's_order": {"agree": 6, "disagree": 0}}, "HSE06 against r²SCAN": {"on_each_member's_sign": {"agree": 4, "disagree": 0}, "on_each_pair's_order": {"agree": 6, "disagree": 0}, "mean_difference": 0.3, "mean_absolute_difference_as_percent_of_the_mean_size": 0.9, "mean_absolute_difference_in_changes_between_members_as_percent_of_their_mean_size": 5.0}, "PBEsol against r²SCAN": {"on_each_member's_sign": {"agree": 4, "disagree": 0}, "on_each_pair's_order": {"agree": 6, "disagree": 0}, "mean_difference": -1.4, "mean_absolute_difference_as_percent_of_the_mean_size": 2.2, "mean_absolute_difference_in_changes_between_members_as_percent_of_their_mean_size": 9.5}}}, {"quantity": "the guest's mean stiffness against being moved alone, as a change in per cent from that of the atom that it replaces", "methods_and_checks": ["Each value is from VASP's force constants in that method, our T-matrix for one defect, and phono3py's Boltzmann equation, with our own sum over the three lowest branches. HSE06 and PBEsol take part of their force constants from r²SCAN, so the three aren't independent. Scattering by free carriers is left out, and for dopants that give them the measured added resistivity is typically four times r²SCAN's. For other impurities r²SCAN's is typically off by a factor of 1.6, either way. Both missed our pass mark of 1.5."], "members": [{"member": "InAs", "note": "It's rough in every method, for a reason that its own record gives. In r²SCAN the guest has moved 1.2 Å off the site of the As that it replaces, so it isn't a plain substitution, and is more like an interstitial beside a vacancy.", "r²SCAN": -63.0, "HSE06": -66.0, "PBEsol": -66.0}, {"member": "GaAs", "note": "In r²SCAN the guest has moved 1.2 Å off the site of the As that it replaces, so it isn't a plain substitution, and is more like an interstitial beside a vacancy.", "r²SCAN": -69.0, "HSE06": -70.0, "PBEsol": -70.0}, {"member": "AlAs", "note": "In r²SCAN the guest has moved 1.3 Å off the site of the As that it replaces, so it isn't a plain substitution, and is more like an interstitial beside a vacancy.", "r²SCAN": -53.0, "HSE06": -57.0, "PBEsol": -57.0}, {"member": "BAs", "note": "In r²SCAN the guest has moved 0.7 Å off the site of the As that it replaces, so it isn't a plain substitution.", "r²SCAN": -51.0, "HSE06": -51.0, "PBEsol": -53.0}], "agreement": {"margin": 2.0, "all methods": {"on_each_member's_sign": {"agree": 4, "disagree": 0}, "on_each_pair's_order": {"agree": 5, "disagree": 0, "too_close_to_tell": 1}}, "HSE06 against r²SCAN": {"on_each_member's_sign": {"agree": 4, "disagree": 0}, "on_each_pair's_order": {"agree": 5, "disagree": 0, "too_close_to_tell": 1}, "mean_difference": -2.0, "mean_absolute_difference_as_percent_of_the_mean_size": 3.4, "mean_absolute_difference_in_changes_between_members_as_percent_of_their_mean_size": 21.9}, "PBEsol against r²SCAN": {"on_each_member's_sign": {"agree": 4, "disagree": 0}, "on_each_pair's_order": {"agree": 5, "disagree": 0, "too_close_to_tell": 1}, "mean_difference": -2.5, "mean_absolute_difference_as_percent_of_the_mean_size": 4.2, "mean_absolute_difference_in_changes_between_members_as_percent_of_their_mean_size": 15.6}}}]}